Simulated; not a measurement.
{"material": "amorphous SiO₂/largely crystalline HfO₂ with an oxide layer of 75% Sr and 25% Al", "family": "dipole layers between amorphous silica and largely crystalline hafnia", "design": {"dopant": "Al", "codopant": "Sr", "share": 75}, "added_cations_1e14_per_cm2": {"Al": 1.81, "Sr": 5.44}, "method": "Learned potentials made this structure. NEP89 quenched the two films, and PET-MAD relaxed them, and then, with every mass set to 25 u, melted the middle of the stack at 5000 K, held it at 3200 K for 4.5 ps, cooled it to 1400 K in 9 ps and then to 100 K, and relaxed it. r²SCAN at 500 eV (PAW, Γ point, dipole correction) then relaxed it for up to 12 steps, towards 0.12 eV/Å. Atoms tagged 0 stayed where the potentials put them, and those tagged 2 moved as one body. The undoped stacks' and crystalline oxides' values were calculated beforehand in the DFT code, with the same PAW files. A threshold shift is the vacuum step of a blank, which is the same stack with a layer of HfO₂, less this stack's.", "check_against_measurements": "This method missed its check: for six elements, differences between mean shifts were 0.32 V off, where 0.25 was allowed and predicting no change gives 0.44. That supports a large change's direction, and not its size. The other quantities are unchecked. Measured with Al alone, in other stacks: +40 mV for each 10¹⁴/cm² (Suarez-Segovia et al., IEEE Electron Device Letters), and +0.12 V for 0.56 nm of its oxide (Zheng et al., IEEE Transactions on Electron Devices, 2022). Measured with Sr alone, in other stacks: the most negative of five caps of unknown dose (Kirsch et al., Applied Physics Letters, 2008), whose shifts were 0.25 to 0.6 V in size (Sivasubramani et al., VLSI Symposium 2007).", "limits": "There is no silicon channel, gate metal or fixed charge, and the layer was put at the interface by hand. The potentials have no explicit long-range electrostatics. PET-MAD's energies favour large dipoles more than r²SCAN's do, so it probably exaggerates differences between layers. The slab's free faces can set its gap. The melt's height is fixed by an assumed volume for each oxide, which the added thickness mostly repeats.", "note": "This is one small glass. Its step scatters from glass to glass by 0.6 to 1.2 V, depending on the layer, so only the mean of many is a prediction. A state's shares are as the DFT code divides it among the atoms, and another division would give other shares.", "zero_of_the_shifts": "The blank only adds HfO₂ to HfO₂, which should shift nothing, yet its vacuum step lies 0.26 ± 0.05 V from that of the stack with no layer, for an unknown cause. So the zero of these shifts is unsure by about that much, and those from the blank were mostly more negative than the measured ones.", "threshold_shift_of_all_cells_V": {"mean": -0.864, "standard_error": 0.083, "cells": 128, "mean_from_the_stack_with_no_layer": -0.599}, "r2SCAN": {"vacuum_step_hafnia_less_silica_eV": 0.28, "slab_gap_eV": 3.998, "highest_filled_state_shares": {"O": 0.96, "Si": 0.0, "Hf": 0.04, "Al": 0.0, "Sr": 0.0}, "lowest_empty_state_shares": {"O": 0.71, "Si": 0.22, "Hf": 0.01, "Al": 0.0, "Sr": 0.06}, "threshold_shift_V": -1.94, "largest_force_left_eV_per_angstrom": 0.102, "dopants": {"Al": {"effective_coordination_number": 3.96, "oxygen_bond_angstrom": 1.76, "share_of_its_oxygens_on_Si": 0.29, "share_of_its_oxygens_on_Hf": 0.71}, "Sr": {"effective_coordination_number": 5.05, "oxygen_bond_angstrom": 2.544, "share_of_its_oxygens_on_Si": 0.61, "share_of_its_oxygens_on_Hf": 0.43}}, "Si_O_Si_bridges": 43, "oxygens_on_one_Si": 10, "O_O_bonds": 0}, "structure_from_the_learned_potentials": {"cell_angstrom": [10.5, 10.5, 29.0], "elements": "O O O O O O Si O O O O Si O Si O O O O O O Si Si O O O Si O O Si Si O O Si O O O Si Si O O O Si O Si O Si O O O O O Si Si Si O O Si Si O Si O Si O Si O O O Si O O O Si O Hf Hf O O Hf O Hf Hf O O Hf O O Hf O O O O O Hf Hf Hf O O O O O O Hf O Hf O O O Hf O Hf O Hf Hf Hf O O Hf O O O O O O Hf O O O O O O O O Hf O O O Hf Hf O O Hf Hf O O Al Al Sr Sr Sr O Sr O O O O O O Sr O O Sr", "tags": "01110010100100101010101110010100001011001011010001100111001001001101110112221122112222222111111122212222122211122111112121111222112112212122211111111111111111111", "positions_angstrom": [[5.513, 0.102, 5.608], [9.445, 0.642, 9.734], [1.787, 7.447, 10.969], [6.022, 7.102, 10.503], [1.048, 9.253, 6.371], [4.401, 6.578, 8.496], [4.37, 3.238, 9.802], [0.268, 1.223, 5.566], [1.033, 3.806, 14.018], [9.171, 1.807, 7.553], [7.974, 6.078, 5.438], [2.371, 4.64, 13.993], [6.774, 4.021, 6.417], [9.333, 6.546, 8.18], [8.78, 9.707, 11.77], [2.059, 8.61, 8.685], [0.092, 8.892, 13.742], [5.366, 3.629, 8.498], [9.236, 6.539, 9.796], [2.837, 3.448, 9.058], [5.027, 7.747, 9.435], [8.251, 4.642, 6.217], [7.895, 1.73, 11.578], [7.833, 7.031, 12.208], [2.153, 6.093, 13.153], [6.03, 10.327, 8.622], [4.247, 4.987, 6.454], [6.794, 10.49, 10.059], [10.263, 1.562, 8.705], [2.38, 8.748, 10.246], [8.074, 7.434, 7.625], [4.642, 2.486, 6.199], [9.298, 1.867, 5.933], [9.106, 3.44, 5.495], [0.289, 0.782, 12.673], [2.879, 0.58, 6.107], [8.236, 0.384, 10.798], [1.3, 6.162, 11.775], [4.71, 0.629, 8.081], [7.489, 8.835, 5.512], [2.933, 0.487, 13.144], [4.408, 0.924, 6.491], [4.955, 4.332, 10.963], [1.83, 0.765, 12.039], [7.22, 0.104, 7.568], [5.103, 4.485, 12.624], [5.75, 8.758, 8.385], [9.016, 5.047, 7.606], [2.831, 7.26, 6.551], [1.892, 2.224, 11.265], [1.833, 10.115, 10.862], [1.318, 0.357, 6.487], [1.547, 7.996, 7.277], [1.605, 3.366, 10.166], [10.273, 6.356, 12.232], [1.433, 4.814, 10.864], [7.268, 7.373, 6.192], [4.265, 6.544, 6.874], [5.71, 8.684, 12.756], [5.257, 3.793, 6.886], [1.049, 0.831, 8.024], [6.234, 7.33, 12.121], [5.643, 7.14, 6.232], [7.098, 10.354, 5.956], [4.768, 1.87, 10.458], [3.996, 8.653, 10.31], [0.276, 7.023, 7.56], [9.717, 10.028, 13.08], [3.68, 3.988, 13.24], [0.208, 2.966, 9.389], [8.124, 0.929, 5.294], [8.904, 6.127, 11.386], [3.971, 4.588, 18.076], [0.357, 1.931, 23.275], [0.358, 7.186, 23.273], [5.61, 3.084, 23.696], [9.157, 9.134, 16.26], [5.821, 3.618, 18.362], [9.111, 8.335, 23.698], [9.108, 9.771, 22.169], [0.614, 1.053, 19.501], [7.594, 2.615, 18.801], [2.102, 8.333, 23.699], [7.357, 7.187, 23.278], [7.357, 0.682, 21.688], [3.857, 0.681, 21.686], [2.108, 4.52, 22.176], [5.608, 8.335, 23.706], [9.108, 5.893, 23.646], [5.632, 4.628, 20.089], [1.984, 4.841, 20.111], [0.251, 7.662, 17.957], [5.56, 8.302, 17.679], [1.997, 8.779, 18.04], [7.184, 0.804, 19.534], [9.128, 4.808, 19.952], [7.361, 3.408, 21.882], [3.857, 5.933, 21.691], [0.36, 5.924, 21.694], [7.468, 7.782, 18.085], [0.359, 3.398, 21.884], [3.857, 7.184, 23.278], [5.604, 0.644, 23.643], [2.106, 9.768, 22.168], [0.533, 10.24, 17.965], [0.357, 8.648, 21.875], [2.11, 5.891, 23.648], [5.609, 4.524, 22.172], [7.307, 5.03, 18.012], [3.842, 0.489, 19.577], [2.387, 7.123, 19.081], [5.607, 9.772, 22.174], [9.111, 4.522, 22.175], [7.448, 6.288, 19.576], [3.95, 9.586, 18.057], [5.273, 1.775, 18.96], [7.485, 10.284, 15.739], [5.69, 9.997, 20.084], [2.105, 3.08, 23.704], [7.407, 10.401, 17.771], [3.858, 3.406, 21.887], [10.184, 2.309, 18.347], [9.182, 7.368, 19.824], [3.751, 5.819, 19.637], [10.414, 5.157, 17.625], [9.106, 0.641, 23.642], [3.858, 8.655, 21.889], [0.357, 0.674, 21.69], [5.409, 7.083, 19.37], [8.292, 3.393, 15.776], [7.356, 5.934, 21.694], [2.397, 1.808, 19.267], [9.165, 8.901, 18.296], [9.108, 3.083, 23.701], [5.606, 5.893, 23.646], [5.496, 3.91, 16.228], [7.358, 1.938, 23.271], [0.309, 6.031, 19.402], [7.357, 8.655, 21.887], [2.106, 0.639, 23.64], [3.856, 1.934, 23.272], [9.007, 3.772, 17.718], [2.09, 9.85, 20.028], [5.376, 6.096, 12.875], [4.247, 5.177, 16.45], [6.625, 3.103, 15.131], [4.0, 8.011, 14.499], [0.794, 0.125, 15.465], [9.331, 2.992, 13.31], [8.84, 0.347, 14.193], [5.359, 0.791, 12.564], [4.713, 6.86, 16.627], [8.536, 4.583, 11.467], [9.05, 10.295, 19.902], [2.085, 8.662, 16.056], [6.242, 3.618, 13.41], [2.888, 5.26, 15.396], [0.152, 7.127, 15.474], [6.433, 1.366, 15.065], [6.005, 9.022, 15.778], [7.514, 3.376, 9.843]]}, "structure_after_r2SCAN": {"cell_angstrom": [10.5, 10.5, 29.0], "elements": "O O O O O O Si O O O O Si O Si O O O O O O Si Si O O O Si O O Si Si O O Si O O O Si Si O O O Si O Si O Si O O O O O Si Si Si O O Si Si O Si O Si O Si O O O Si O O O Si O Hf Hf O O Hf O Hf Hf O O Hf O O Hf O O O O O Hf Hf Hf O O O O O O Hf O Hf O O O Hf O Hf O Hf Hf Hf O O Hf O O O O O O Hf O O O O O O O O Hf O O O Hf Hf O O Hf Hf O O Al Al Sr Sr Sr O Sr O O O O O O Sr O O Sr", "tags": "01110010100100101010101110010100001011001011010001100111001001001101110112221122112222222111111122212222122211122111112121111222112112212122211111111111111111111", "positions_angstrom": [[5.513, 0.102, 5.608], [9.438, 0.636, 9.718], [1.708, 7.544, 10.98], [6.083, 7.088, 10.456], [1.048, 9.253, 6.371], [4.401, 6.578, 8.496], [4.35, 3.273, 9.778], [0.268, 1.223, 5.566], [1.01, 3.694, 13.742], [9.171, 1.807, 7.553], [7.974, 6.078, 5.438], [2.316, 4.566, 13.84], [6.774, 4.021, 6.417], [9.333, 6.546, 8.18], [8.8, 9.638, 11.714], [2.059, 8.61, 8.685], [0.251, 8.934, 13.552], [5.366, 3.629, 8.498], [9.26, 6.58, 9.792], [2.837, 3.448, 9.058], [5.049, 7.732, 9.432], [8.251, 4.642, 6.217], [7.88, 1.649, 11.596], [7.839, 6.947, 12.208], [2.183, 6.04, 13.02], [6.03, 10.327, 8.622], [4.247, 4.987, 6.454], [6.792, 10.476, 10.049], [10.263, 1.562, 8.705], [2.397, 8.774, 10.232], [8.074, 7.434, 7.625], [4.642, 2.486, 6.199], [9.298, 1.867, 5.933], [9.106, 3.44, 5.495], [0.277, 0.813, 12.478], [2.879, 0.58, 6.107], [8.239, 0.334, 10.786], [1.277, 6.191, 11.699], [4.71, 0.629, 8.081], [7.489, 8.835, 5.512], [2.868, 0.527, 13.135], [4.408, 0.924, 6.491], [4.85, 4.429, 10.875], [1.843, 0.828, 11.957], [7.22, 0.104, 7.568], [5.064, 4.513, 12.519], [5.75, 8.758, 8.385], [9.016, 5.047, 7.606], [2.831, 7.26, 6.551], [1.954, 2.3, 11.239], [1.948, 10.206, 10.766], [1.318, 0.357, 6.487], [1.547, 7.996, 7.277], [1.592, 3.407, 10.132], [10.267, 6.33, 12.226], [1.404, 4.899, 10.716], [7.268, 7.373, 6.192], [4.265, 6.544, 6.874], [5.78, 8.7, 12.669], [5.257, 3.793, 6.886], [1.049, 0.831, 8.024], [6.263, 7.314, 12.082], [5.643, 7.14, 6.232], [7.098, 10.354, 5.956], [4.856, 1.939, 10.435], [4.003, 8.594, 10.329], [0.276, 7.023, 7.56], [9.786, 10.032, 12.975], [3.687, 3.958, 13.17], [0.21, 2.96, 9.379], [8.124, 0.929, 5.294], [8.917, 6.088, 11.352], [3.864, 4.486, 17.774], [0.23, 1.905, 22.916], [0.23, 7.16, 22.915], [5.483, 3.058, 23.338], [8.88, 8.794, 15.902], [5.731, 3.572, 18.042], [8.984, 8.31, 23.339], [8.981, 9.745, 21.811], [0.476, 0.983, 19.149], [7.48, 2.627, 18.597], [1.975, 8.308, 23.341], [7.23, 7.162, 22.92], [7.23, 0.656, 21.33], [3.729, 0.656, 21.328], [1.98, 4.494, 21.818], [5.48, 8.309, 23.347], [8.98, 5.868, 23.288], [5.508, 4.581, 19.748], [1.848, 4.786, 19.758], [0.154, 7.622, 17.632], [5.347, 8.257, 17.433], [1.86, 8.747, 17.757], [7.102, 0.771, 19.192], [9.017, 4.769, 19.586], [7.234, 3.382, 21.523], [3.73, 5.907, 21.333], [0.233, 5.899, 21.335], [7.251, 7.882, 17.893], [0.232, 3.373, 21.526], [3.73, 7.158, 22.919], [5.477, 0.618, 23.285], [1.979, 9.743, 21.81], [0.373, 10.194, 17.574], [0.23, 8.623, 21.516], [1.983, 5.866, 23.289], [5.482, 4.498, 21.814], [7.177, 5.038, 17.677], [3.728, 0.496, 19.216], [2.282, 7.076, 18.748], [5.48, 9.746, 21.815], [8.984, 4.496, 21.817], [7.292, 6.283, 19.244], [3.79, 9.585, 17.732], [5.187, 1.696, 18.516], [7.437, 10.181, 15.462], [5.586, 9.963, 19.695], [1.978, 3.055, 23.346], [7.568, 10.525, 17.397], [3.73, 3.381, 21.529], [10.046, 2.252, 18.033], [9.06, 7.322, 19.456], [3.612, 5.738, 19.298], [10.329, 5.116, 17.295], [8.979, 0.615, 23.283], [3.731, 8.63, 21.53], [0.23, 0.649, 21.331], [5.238, 7.033, 19.085], [8.193, 3.373, 15.543], [7.229, 5.908, 21.335], [2.256, 1.746, 18.829], [9.049, 8.842, 17.949], [8.98, 3.057, 23.343], [5.478, 5.867, 23.288], [5.387, 3.848, 15.905], [7.23, 1.912, 22.912], [0.206, 5.997, 19.06], [7.229, 8.63, 21.528], [1.979, 0.613, 23.282], [3.729, 1.908, 22.914], [8.908, 3.766, 17.498], [1.956, 9.826, 19.669], [5.333, 6.118, 12.804], [4.147, 5.106, 16.179], [6.568, 3.056, 14.875], [3.917, 8.021, 14.294], [1.108, 0.261, 15.163], [9.279, 2.928, 13.26], [8.96, 0.349, 14.109], [5.351, 0.763, 12.522], [4.595, 6.79, 16.329], [8.589, 4.54, 11.362], [8.951, 10.236, 19.588], [2.041, 8.645, 15.782], [6.253, 3.624, 13.161], [2.686, 5.144, 15.284], [0.072, 7.106, 15.208], [6.422, 1.321, 14.713], [5.821, 9.079, 15.603], [7.383, 3.267, 9.939]]}, "run_times": ["melt and quench of 2 cells with the learned potential PET-MAD, 64 runs (161 atoms): 2,512 to 5,317 s each on 4 vCPUs (AMD EPYC, Intel Xeon).", "r²SCAN relaxation, 128 runs (161 atoms): 124 to 1,238 s each on 16 vCPUs (AMD EPYC, Intel Xeon).", "HSE06 single point, 4 runs (161 atoms): 548 to 778 s each on 16 vCPUs (AMD EPYC, Intel Xeon)."]}